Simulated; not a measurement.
{"formula": "CuInZrS3", "space_group": "P2_1/m", "property": "band gap", "method": {"name": "HSE06, without phonons or spin–orbit coupling, but for the values that name the coupling", "program": "dft", "known_error": "In our tests on nine compounds of Cu with an early transition metal, HSE06 was usually too wide, by 0.3 eV on average, and in two such oxides of Ag it was within 0.25."}, "notes": ["Coordinates of k are in the reciprocal axes of the conventional cell."], "structure": {"cell": {"a": 8.5, "b": 3.725, "c": 8.934, "beta": 110.17}, "sites": [["Cu", "2e", 0.0817, 0.25, 0.1022], ["In", "2e", 0.2173, 0.25, 0.75], ["Zr", "2e", 0.6847, 0.25, 0.6633], ["S", "2e", 0.1203, 0.25, 0.3695], ["S", "2e", 0.534, 0.25, 0.3476], ["S", "2e", 0.7865, 0.25, 0.9619]], "relaxed_in": "r²SCAN", "starting_structure": "a calculated one from the Alexandria database"}, "values": {"band_gap_eV": 1.04, "gap_type": "indirect", "valence_top_at": "zone-boundary point k = (0.5, 0, −0.5)", "conduction_bottom_at": "zone-boundary point k = (0.5, 0, 0)", "least_direct_gap_eV": 1.09, "least_direct_gap_at": "zone-boundary point k = (0.5, 0, −0.5)", "band_gap_with_spin_orbit_eV": 1.04}, "ground_state": {"method": "r²SCAN", "program": "dft", "energy_above_hull_meV_per_atom": 43, "band_gap_eV": 0.64, "magnetic_order": "none"}, "notes_on_the_results": {"notes": ["Spin–orbit coupling doesn't change the gap in r²SCAN on this structure, and so is taken not to change HSE06's."]}, "run_times": {"this_property": ["HSE06 single point with band energies (12 atoms, 70 k-points, bands at 4 k-points): 27 s on 16 vCPUs (AMD EPYC).", "HSE06 single point (12 atoms, 70 k-points): 26 s on 16 vCPUs (AMD EPYC).", "r²SCAN+SOC single point with band energies (12 atoms, 60 k-points, with a search for the band edges over many further k-points): 15 s on 16 vCPUs (AMD EPYC).", "Together these used 18 vCPU-minutes.", "Of these, the runs added for a study of the band edges with spin–orbit coupling (methods run: r²SCAN+SOC) used 4.0 vCPU-minutes.", "A calculation may also rest on runs that weren't added for it."]}}